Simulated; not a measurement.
{"series": "CH3C(O)2CC(CH2)O* → CH3C(O)O* + CH2C(C)O*, on the clean faces of conductors", "what_changes": "the face", "about": "These values are gathered from the members' own records, and the series may have further members that aren't given here. A pair of members is compared in the methods that have both. The methods disagree on it if two put it in opposite orders, each by more than any stated margin, and it's otherwise too close to tell if one is within that margin. Signs are counted likewise. A percentage is null where the mean size is within the margin. Agreement between methods doesn't show that they're right.", "quantities": [{"quantity": "the reaction's energy, in eV", "methods_and_checks": ["Plane-wave PAW DFT. rev-vdW-DF2 made the structures and vibrations, from starts that learned potentials proposed, and r²SCAN+rVV10, optB88-vdW and RPBE are single points on those structures. optB88-vdW is close kin to rev-vdW-DF2, so their agreement shows little, and RPBE has no dispersion, so it binds large fragments too weakly. A star marks what is adsorbed. Each fragment is alone in its cell on a clean face, where a film that grows is crowded and rough. Energies are electronic, with no zero-point energy unless they say so. Against 9 binding energies of H, O and small molecules on Ru, Rh and Ir, derived from measurements, the mean absolute error was 0.33 eV (29% of the mean size) in rev-vdW-DF2, 0.49 (43%) in r²SCAN+rVV10, 0.33 (29%) in optB88-vdW and 0.29 (25%) in RPBE. In rev-vdW-DF2, all of them were too strong. RPBE's error is mostly that of NH₃ and two alkanes, which it binds too weakly or not at all. In rev-vdW-DF2, 7 differences between them of over 0.2 eV (0.61 on average) were 25% off, and 100% had the right sign. So rev-vdW-DF2 missed our pass mark (0.2 eV and 25%, with differences under 50% off and 85% right in sign). Trends between faces are barely tested. No measured case had a halogen, a precursor or a large ligand, or was on Mo or a compound."], "members": [{"member": "Mo(111)", "rev-vdW-DF2": -0.62, "r²SCAN+rVV10": -0.62, "optB88-vdW": -0.65, "RPBE": -0.98}, {"member": "Rh(211)", "rev-vdW-DF2": -1.38, "r²SCAN+rVV10": -1.38, "optB88-vdW": -1.36, "RPBE": -2.22}], "agreement": {"margin": 0.05, "all methods but RPBE": {"on_each_member's_sign": {"agree": 2, "disagree": 0}, "on_each_pair's_order": {"agree": 1, "disagree": 0}}, "all methods": {"on_each_member's_sign": {"agree": 2, "disagree": 0}, "on_each_pair's_order": {"agree": 1, "disagree": 0}}, "r²SCAN+rVV10 against rev-vdW-DF2": {"on_each_member's_sign": {"agree": 2, "disagree": 0}, "on_each_pair's_order": {"agree": 1, "disagree": 0}, "mean_difference": 0.0, "mean_absolute_difference_as_percent_of_the_mean_size": 0.0, "mean_absolute_difference_in_changes_between_members_as_percent_of_their_mean_size": 0.0}, "optB88-vdW against rev-vdW-DF2": {"on_each_member's_sign": {"agree": 2, "disagree": 0}, "on_each_pair's_order": {"agree": 1, "disagree": 0}, "mean_difference": -0.005, "mean_absolute_difference_as_percent_of_the_mean_size": 2.5, "mean_absolute_difference_in_changes_between_members_as_percent_of_their_mean_size": 6.6}, "RPBE against rev-vdW-DF2": {"on_each_member's_sign": {"agree": 2, "disagree": 0}, "on_each_pair's_order": {"agree": 1, "disagree": 0}, "mean_difference": -0.6, "mean_absolute_difference_as_percent_of_the_mean_size": 60.0, "mean_absolute_difference_in_changes_between_members_as_percent_of_their_mean_size": 63.2}}}, {"quantity": "the barrier, as the rise from the reactants to the highest of them, the top and the products, in eV", "methods_and_checks": ["Plane-wave PAW DFT. rev-vdW-DF2 made the structures and vibrations, from starts that learned potentials proposed, and r²SCAN+rVV10, optB88-vdW and RPBE are single points on those structures. optB88-vdW is close kin to rev-vdW-DF2, so their agreement shows little, and RPBE has no dispersion, so it binds large fragments too weakly. A star marks what is adsorbed. Each fragment is alone in its cell on a clean face, where a film that grows is crowded and rough. Energies are electronic, with no zero-point energy unless they say so. Against 15 barriers of small molecules on Ru, Rh, Ir and NiAl, derived from measurements (three are those of functionals that match molecular beams, one of them RPBE), the mean absolute error was 0.41 eV (46% of the mean size) in rev-vdW-DF2, 0.50 (55%) in r²SCAN+rVV10, 0.35 (39%) in optB88-vdW and 0.16 (18%) in RPBE. On average rev-vdW-DF2 put the 7 from the gas 0.56 eV (77%) too low, the 5 splittings on the surface 0.29 eV (31%) too low and the 3 recombinations 0.28 eV (22%) too high. In rev-vdW-DF2, 29 differences between them of over 0.2 eV (0.87 on average) were 58% off, and 86% had the right sign. So rev-vdW-DF2 missed our pass mark (0.2 eV and 25%, with differences under 50% off and 85% right in sign). RPBE met it. Trends between faces are barely tested. No measured case had a halogen, a precursor or a large ligand, or was on Mo or a silicide."], "members": [{"member": "Mo(111)", "rev-vdW-DF2": 0.49, "r²SCAN+rVV10": 0.56, "optB88-vdW": 0.52, "RPBE": 0.38}, {"member": "Rh(211)", "rev-vdW-DF2": 0.59, "r²SCAN+rVV10": 0.6, "optB88-vdW": 0.57, "RPBE": 0.53}], "agreement": {"margin": 0.05, "all methods but RPBE": {"on_each_member's_sign": {"agree": 2, "disagree": 0}, "on_each_pair's_order": {"agree": 0, "disagree": 0, "too_close_to_tell": 1}}, "all methods": {"on_each_member's_sign": {"agree": 2, "disagree": 0}, "on_each_pair's_order": {"agree": 0, "disagree": 0, "too_close_to_tell": 1}}, "r²SCAN+rVV10 against rev-vdW-DF2": {"on_each_member's_sign": {"agree": 2, "disagree": 0}, "on_each_pair's_order": {"agree": 0, "disagree": 0, "too_close_to_tell": 1}, "mean_difference": 0.04, "mean_absolute_difference_as_percent_of_the_mean_size": 7.4, "mean_absolute_difference_in_changes_between_members_as_percent_of_their_mean_size": 60.0}, "optB88-vdW against rev-vdW-DF2": {"on_each_member's_sign": {"agree": 2, "disagree": 0}, "on_each_pair's_order": {"agree": 0, "disagree": 0, "too_close_to_tell": 1}, "mean_difference": 0.005, "mean_absolute_difference_as_percent_of_the_mean_size": 4.6, "mean_absolute_difference_in_changes_between_members_as_percent_of_their_mean_size": 50.0}, "RPBE against rev-vdW-DF2": {"on_each_member's_sign": {"agree": 2, "disagree": 0}, "on_each_pair's_order": {"agree": 1, "disagree": 0}, "mean_difference": -0.085, "mean_absolute_difference_as_percent_of_the_mean_size": 15.7, "mean_absolute_difference_in_changes_between_members_as_percent_of_their_mean_size": 50.0}}}]}